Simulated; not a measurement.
{"formula": "RhPtCuIn", "space_group": "F-43m", "property": "Bader charges", "method": {"name": "r²SCAN, with Bader's analysis of the density", "program": "our DFT code", "known_error": "In our tests on over 100 crystals, our DFT code's and VASP's mean charges of an element differed by 0.01 e in the median, and by about 0.3 e at most, in perchlorates, where our DFT code's match a calculation with all the electrons."}, "notes": ["A Bader charge is not an oxidation state: in a salt it's usually smaller, and in an alloy it also counts how the atoms share the space.", "Our own script averages the atoms' charges, and gives any maximum of the density on a bond between two like atoms of a non-metal or metalloid to those atoms.", "Electrons between the atoms, as in an electride, count as an atom's unless the density has a maximum there.", "The values leave out spin–orbit coupling."], "structure": {"cell": {"a": 6.215}, "sites": [["Rh", "4a", 0, 0, 0], ["Pt", "4b", 0.5, 0.5, 0.5], ["Cu", "4c", 0.25, 0.25, 0.25], ["In", "4d", 0.75, 0.75, 0.75]], "relaxed_in": "r²SCAN", "starting_structure": "a calculated one from the Alexandria database"}, "values": {"mean_charges_e": {"Rh": -0.37, "Pt": -0.79, "Cu": 0.28, "In": 0.88}, "mean_basin_volumes_Å3": {"Rh": 16.5, "Pt": 19.0, "Cu": 11.1, "In": 13.4}}, "ground_state": {"method": "r²SCAN", "program": "our DFT code", "energy_above_hull_meV_per_atom": 25, "magnetic_order": "none"}, "run_times": {"this_property": ["Our DFT code, r²SCAN single point with Bader charges (4 atoms, 15×15×15 k-mesh): 17 s on 4 vCPUs (AMD EPYC)."]}}